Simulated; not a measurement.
{"formula": "InGaSe2", "space_group": "I4/mcm", "property": "relaxed structure and formation energy", "method": {"name": "r²SCAN+rVV10", "program": "dft"}, "notes": ["A learned potential took the relaxation's first steps, and DFT finished it. No distortion of lower symmetry was looked for, except any that an order of spins or orbitals brings, so the crystal may be unstable against one.", "The hull is built from a list of measured and predicted phases of these elements, in the same method. Most of those were relaxed by a learned potential and then loosely by DFT, which in a few left the potential's cell as it was.", "The states at the Fermi level are averaged over about 0.1 eV.", "A crystal with this formula and space group has been made, but this one began from another, predicted structure, and needn't have the same arrangement of atoms.", "The formation energy is relative to fcc In, α-Ga and trigonal Se."], "caution": "Some of these results are doubtful; see the notes after them.", "structure": {"cell": {"a": 8.15, "c": 6.045}, "sites": [["In", "4c", 0, 0, 0], ["Ga", "4b", 0, 0.5, 0.25], ["Se", "8h", 0.163, 0.663, 0]], "relaxed_in": "r²SCAN+rVV10", "before_relaxation": {"source": "a calculated one from the Alexandria database", "space_group": "I4/mcm", "cell": {"a": 8.321, "c": 6.219}, "sites": [["In", "4c", 0, 0, 0], ["Ga", "4b", 0, 0.5, 0.25], ["Se", "8h", 0.1606, 0.6606, 0]]}}, "values": {"formation_energy_eV_per_atom": -0.627, "energy_above_hull_meV_per_atom": 38, "cohesive_energy_eV_per_atom": 3.4, "band_gap_eV": 0.0, "states_at_fermi_level_per_eV_per_atom": 0.07, "unenhanced_sommerfeld_coefficient_mJ_per_K2_per_mol_of_atoms": 0.16, "density_g_per_cm3": 5.67, "volume_Å3_per_atom": 25.1, "magnetic_order": "none", "dimensions_of_bonding": 3, "is_polar": false, "nearest_neighbours_Å": {"Ga–Se": 2.41, "In–In": 3.02}, "neighbours": {"In": "2 In at 3.02 Å and 4 Se at 3.05 Å", "Ga": "4 Se at 2.41 Å [GaSe₄ tetrahedron, angles 102 to 113°]", "Se": "2 Ga at 2.41 Å (78° apart) and 2 In at 3.05 Å"}, "shortest_distances_of_other_pairs_Å": {"Ga–Ga": 3.02}, "lowest_mixture_of_other_formulas": [{"formula": "GaSe", "space_group": "R3m", "share_of_atoms": 0.5, "formation_energy_eV_per_atom": -0.676, "structure_is_from": "the Materials Project"}, {"formula": "InSe", "space_group": "R3m", "share_of_atoms": 0.5, "formation_energy_eV_per_atom": -0.654, "structure_is_from": "the Materials Project"}], "energy_above_that_mixture_meV_per_atom": 38}, "notes_on_the_results": {"notes": ["Through its 4 Se, In shares corners with 4 In (In–Se–In 142°) and 8 Ga. Through its 4 Se, Ga shares edges with 2 Ga, and corners with 8 In.", "Learned potentials relaxed some other structures of this formula and put them higher, and DFT didn't calculate them, so one may still be lower.", "No moments survive from a start with parallel spins.", "It has no gap, as the valence and conduction bands overlap, by at least 0.63 eV."], "on_the_method": {"known_error": "On compounds with a large volume per atom in our tests, it missed measured formation enthalpies by 0.06 eV per atom and volumes by 1.7% on average. Its competing phases and elements may have used any of our builds. Put on one zero, their energies agreed within 0.13 meV per atom in nine of ten, but about one magnetic run in fifty ended in another state."}}, "run_times": {"relaxation_and_ground_state": ["The learned potential PET-MAD, first guess at the structure, which DFT may not use (8 atoms): 11 s on 4 vCPUs (AMD EPYC).", "r²SCAN+rVV10 single point, 4 runs (8 atoms): from 8 s (192 k-points, light settings) to 16 s (8×8×8 k-mesh) on 4 vCPUs (AMD EPYC), summing to 47 s.", "r²SCAN+rVV10 relaxation, 2 runs (8 atoms): 8 s (192 k-points, 6 steps) and 9 s (8×8×8 k-mesh, 4 steps) on 16 vCPUs (AMD EPYC).", "r²SCAN+rVV10 single point with band energies, 2 runs (8 atoms, 256 k-points): 7 s (bands at 146 k-points) and 12 s (bands at 353 k-points) on 16 vCPUs (AMD EPYC).", "r²SCAN+rVV10 single point with band energies, 2 runs (8 atoms, 256 k-points): 11 s (bands at 10 k-points) and 12 s (bands at 19 k-points) on 4 vCPUs (AMD EPYC).", "Together these used 15 vCPU-minutes."]}}